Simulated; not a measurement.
{"formula": "Ba2LaPt", "space_group": "P4/nmm", "property": "magnetic ground state among collinear orders", "method": {"name": "r²SCAN", "program": "dft", "known_error": "On metals with no moment on V to Ni or in an f shell in our tests, it told rightly whether a magnet has a net moment or is an antiferromagnet in 4 of 7, gave moments to 7 of 18 that have no magnetic order, and made weak magnets' moments several times too large. Its competing phases and elements may have used any of our builds. Put on one zero, their energies agreed within 0.13 meV per atom in nine of ten, but about one magnetic run in fifty ended in another state."}, "notes": ["The moments are spins alone, and a site's is that within a sphere whose radius is about 0.4 of its atom's shortest bond.", "A label such as Ba1 counts that element's sites, in the structure's order.", "The values with spin–orbit coupling rest on a further run, with no atom moved and the spins started along c. All the others leave it out.", "The polarisation is averaged over about 0.1 eV.", "r²SCAN can give a metal moments that are too large, or that the real one lacks, and can choose the wrong order."], "caution": "Some of these results are doubtful; see the notes after them.", "values": {"magnetic_order": "ferromagnetic", "kind_of_order_is_decided_in_this_method": true, "net_moment_μB_per_formula_unit": 0.11, "magnetisation_T": 0.007, "site_moments_μB": {"Ba1": [0.07, 0.03], "Ba2": [0.03, -0.03]}, "spin_polarisation_at_fermi_level_percent": 15, "with_spin_orbit": {"net_spin_moment_μB_per_formula_unit": 0.09}, "without_it_on_the_same_k_points": {"net_spin_moment_μB_per_formula_unit": 0.1}, "list_of_orders": [{"order": "parallel spins", "energy_meV_per_magnetic_atom": -47}, {"order": "the ground state's order", "energy_meV_per_magnetic_atom": -21}, {"order": "weak moments", "energy_meV_per_magnetic_atom": 0}, {"order": "no moments", "energy_meV_per_magnetic_atom": 72}]}, "structure": {"origin_choice": 2, "cell": {"a": 4.262, "c": 20.261}, "sites": [["Ba", "2c", 0.25, 0.25, 0.0885], ["Ba", "2c", 0.25, 0.25, 0.7308], ["La", "2c", 0.25, 0.25, 0.4332], ["Pt", "2c", 0.25, 0.25, 0.5775]], "relaxed_in": "r²SCAN", "starting_structure": "a calculated one from the Alexandria database"}, "ground_state": {"method": "r²SCAN", "program": "dft", "energy_above_hull_meV_per_atom": 4}, "notes_on_the_results": {"notes": ["By their coarse meshes of k-points, the list's energies can be several meV off.", "This is the lowest state found from six collinear starts. The list's distances and energies, per magnetic atom, are from rougher runs with fewer k-points, on the structure relaxed from parallel spins. With the two compared states relaxed and with the full k-points, the best other state lies 29 meV per magnetic atom higher. The atoms that count as magnetic here are 1/4 of the Ba."]}}